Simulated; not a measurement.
{"material": "amorphous Si₇₆B₂₄ oxide", "family": "silicate glasses and oxynitrides", "design": {"base": "Si", "second": "B", "second_percent": 24, "third": null, "third_percent": 0, "fourth": null, "fourth_percent": 0, "nitrogen": 0}, "nominal_atomic_percent": {"B": 8.33, "O": 65.28, "Si": 26.39}, "method": "One cell of this glass, which learned potentials quenched from the melt and DFT then relaxed. One cell's values scatter about the glass's. Springs kept the hot anions from pairing. So fast a quench leaves more disorder than a real glass has, and the composition may really crystallise or unmix. VASP then calculated the cells in r²SCAN+rVV10 at one k-point, without spin. A cell counts as relaxed if no force is over 0.15 eV/Å. A learned potential proposes how the ions follow a strain or a field, and directions in which it slides are pinned. That can leave one cell's modulus a fifth too high. The moduli are Voigt's averages, an upper bound. Neighbours are counted within 1.32 times the cation's usual distance to its three nearest anions, and their means are over the cations. The mean bond length averages each kind of bond's median. The formation energy is from the elements' crystals and molecules, whose runs had their own cutoff and k-meshes, with no correction. The electrons' responses are plain r²SCAN's. The spectrum is of independent electrons on a finer mesh, with the empty bands raised by HSE06's shift. Tauc's line is fitted where α is 30,000 to 200,000 per cm, and no gap is given where it ends well below the cells' lowest transitions. The index is at 633 nm, from ε∞ in a finite field, with that spectrum's dispersion.", "check_against_measurements": {"summary": "Against measurements on dense films and bulk glasses of oxides and oxynitrides, this method's mean error, and its root-mean-square error in a change, were: density 1% low and 5% (45 cases); Young's modulus 18% low and 21% (29 cases); index 1% high and 3% (34 cases); dielectric constant κ 3% low and 37% (76 cases); Tauc gap 13% low and 23% (31 cases, and 1 with no value). Over amorphous materials of all sorts, they were 1% high and 2% for 50 bond lengths, and 1% high and 13% for 53 coordination numbers. No formation energy or thermal conductivity was compared.", "properties": {"density": {"bar": "met", "least_change_taken_as_resolved": "12%"}, "Young's modulus": {"bar": "missed, with an error in a change of 21% (23% among films), against a bar of 11% and 64% for predicting no change", "least_change_taken_as_resolved": "26%"}, "refractive index": {"bar": "missed, with an error in a change of 4.1% among films, against a bar of 3.5% and 19% for predicting no change", "least_change_taken_as_resolved": "7%"}, "dielectric constant κ": {"bar": "missed, with an error in a change of 37% (45% among films), against a bar of 15% and 90% for predicting no change", "least_change_taken_as_resolved": "45%"}, "Tauc gap": {"bar": "missed, with an error in a change of 23%, against a bar of 9% and 39% for predicting no change", "least_change_taken_as_resolved": "26%"}, "mean bond length": {"bar": "missed, with an error in a change of 2.7% among films, against a bar of 2% and 22% for predicting no change", "least_change_taken_as_resolved": "4%"}, "mean coordination number": {"bar": "missed, with an error in a change of 13% (15% among films), against a bar of 10% and 69% for predicting no change", "least_change_taken_as_resolved": "17%"}}}, "atoms_in_the_cell": {"B": 8, "O": 64, "Si": 26}, "density_g_per_cm3": 2.079, "youngs_modulus_gpa": 50.037, "mean_coordination": 3.765, "mean_bond_length_angstrom": 1.576, "formation_energy_ev_per_atom": -2.853, "bulk_modulus_gpa": 24.708, "shear_modulus_gpa": 21.522, "failures": [], "structure_from_the_learned_potential": {"cubic_cell_side_angstrom": 11.398, "positions_angstrom": {"B": [[10.675, 3.994, 5.744], [5.284, 1.24, 1.704], [3.61, 3.808, 6.697], [9.894, 10.715, 9.156], [0.103, 9.108, 2.076], [6.7, 9.433, 5.52], [1.637, 0.924, 3.256], [4.073, 1.485, 6.023]], "O": [[7.748, 2.534, 10.428], [10.562, 9.883, 10.004], [9.745, 7.567, 4.106], [7.156, 6.394, 7.237], [0.416, 0.459, 11.121], [5.153, 0.831, 5.538], [4.703, 6.088, 1.293], [0.591, 7.591, 5.353], [0.002, 3.794, 6.901], [10.234, 10.766, 5.38], [7.362, 8.251, 5.332], [3.373, 3.984, 1.608], [9.978, 10.418, 7.837], [3.489, 9.754, 7.565], [5.828, 3.843, 0.474], [9.505, 7.028, 6.495], [5.701, 0.967, 2.979], [11.224, 1.183, 7.092], [0.697, 0.689, 4.204], [9.254, 0.448, 9.636], [9.499, 10.664, 0.824], [3.975, 1.506, 1.368], [4.866, 5.715, 4.01], [3.455, 3.568, 8.038], [5.214, 2.573, 9.748], [5.573, 4.961, 8.609], [7.727, 9.249, 10.816], [7.959, 5.673, 4.791], [6.878, 5.358, 2.462], [1.115, 10.377, 6.723], [3.454, 5.064, 6.212], [5.924, 7.813, 2.78], [9.669, 1.027, 3.403], [0.545, 9.606, 0.886], [7.566, 1.593, 4.799], [3.991, 2.836, 5.833], [10.96, 9.982, 3.013], [6.802, 10.452, 4.593], [3.788, 4.7, 10.492], [0.739, 2.415, 9.191], [4.844, 7.463, 7.801], [10.764, 5.201, 5.094], [5.93, 9.626, 6.626], [8.478, 3.468, 3.217], [11.309, 7.741, 2.129], [1.863, 2.189, 2.83], [6.99, 10.04, 1.79], [4.393, 9.845, 2.563], [6.498, 7.152, 9.776], [10.319, 2.504, 11.032], [9.615, 2.771, 8.532], [6.18, 1.275, 0.657], [9.416, 5.748, 2.409], [5.341, 8.693, 0.318], [1.689, 2.596, 0.24], [8.811, 8.213, 1.614], [3.307, 7.533, 5.322], [3.049, 0.826, 6.638], [2.189, 5.98, 3.93], [9.89, 2.948, 5.296], [5.569, 9.536, 9.217], [3.184, 10.269, 4.973], [2.307, 11.271, 2.699], [2.058, 8.689, 3.292]], "Si": [[2.693, 10.64, 6.48], [9.187, 2.057, 9.929], [10.945, 10.54, 0.035], [6.017, 6.484, 8.365], [1.912, 7.527, 4.43], [6.251, 2.525, 11.015], [4.425, 4.67, 0.59], [11.114, 2.552, 7.916], [7.965, 6.865, 5.933], [2.72, 2.526, 1.494], [0.466, 2.034, 10.757], [8.916, 2.256, 4.186], [10.567, 6.818, 5.294], [10.703, 11.283, 3.933], [9.796, 7.31, 2.517], [4.48, 3.94, 9.222], [5.575, 6.252, 2.651], [6.275, 8.653, 10.38], [3.549, 5.954, 4.886], [5.647, 9.113, 1.862], [4.938, 9.089, 7.779], [6.321, 0.613, 4.446], [8.218, 5.057, 3.284], [3.025, 10.008, 3.394], [11.021, 11.023, 6.766], [8.287, 9.584, 0.913]]}}, "structure_relaxed_by_dft": {"cubic_cell_side_angstrom": 11.371, "positions_angstrom": {"B": [[10.664, 3.975, 5.715], [5.269, 1.247, 1.715], [3.588, 3.803, 6.674], [9.863, 10.686, 9.148], [0.136, 9.07, 2.082], [6.681, 9.396, 5.503], [1.618, 0.941, 3.261], [4.049, 1.473, 6.012]], "O": [[7.721, 2.539, 10.392], [10.553, 9.854, 9.985], [9.718, 7.547, 4.083], [7.134, 6.366, 7.218], [0.43, 0.464, 11.103], [5.138, 0.82, 5.547], [4.692, 6.103, 1.282], [0.594, 7.583, 5.315], [0.018, 3.775, 6.873], [10.182, 10.738, 5.366], [7.343, 8.215, 5.308], [3.37, 4.001, 1.635], [9.931, 10.393, 7.824], [3.471, 9.72, 7.546], [5.805, 3.845, 0.469], [9.487, 7.012, 6.476], [5.681, 0.975, 2.991], [11.211, 1.167, 7.079], [0.675, 0.69, 4.203], [9.225, 0.442, 9.637], [9.504, 10.64, 0.836], [3.963, 1.524, 1.38], [4.87, 5.696, 3.994], [3.434, 3.563, 8.016], [5.176, 2.556, 9.733], [5.559, 4.94, 8.606], [7.72, 9.251, 10.785], [7.944, 5.641, 4.775], [6.878, 5.373, 2.427], [1.09, 10.323, 6.694], [3.443, 5.062, 6.189], [5.909, 7.817, 2.796], [9.633, 1.009, 3.372], [0.573, 9.579, 0.895], [7.554, 1.577, 4.811], [3.955, 2.824, 5.809], [10.952, 9.937, 3.019], [6.774, 10.415, 4.575], [3.756, 4.691, 10.472], [0.748, 2.412, 9.174], [4.824, 7.435, 7.796], [10.749, 5.189, 5.072], [5.917, 9.587, 6.615], [8.43, 3.442, 3.2], [11.301, 7.699, 2.123], [1.855, 2.212, 2.852], [6.999, 10.031, 1.802], [4.388, 9.851, 2.551], [6.492, 7.139, 9.762], [10.295, 2.503, 11.013], [9.599, 2.756, 8.506], [6.168, 1.277, 0.665], [9.414, 5.712, 2.397], [5.344, 8.687, 0.329], [1.685, 2.605, 0.26], [8.8, 8.183, 1.593], [3.312, 7.527, 5.276], [3.02, 0.815, 6.628], [2.186, 5.962, 3.895], [9.877, 2.934, 5.262], [5.553, 9.522, 9.198], [3.16, 10.245, 4.954], [2.288, 11.265, 2.692], [2.052, 8.676, 3.248]], "Si": [[2.667, 10.602, 6.464], [9.162, 2.055, 9.909], [10.947, 10.512, 0.041], [6.004, 6.461, 8.355], [1.912, 7.513, 4.389], [6.229, 2.522, 10.988], [4.404, 4.679, 0.593], [11.1, 2.54, 7.896], [7.946, 6.837, 5.915], [2.712, 2.545, 1.513], [0.472, 2.039, 10.741], [8.891, 2.237, 4.168], [10.546, 6.801, 5.272], [10.664, 11.242, 3.919], [9.783, 7.278, 2.495], [4.451, 3.928, 9.206], [5.57, 6.255, 2.638], [6.269, 8.645, 10.358], [3.544, 5.939, 4.857], [5.65, 9.114, 1.87], [4.921, 9.063, 7.765], [6.302, 0.606, 4.451], [8.202, 5.035, 3.262], [3.014, 10.0, 3.372], [10.975, 10.985, 6.75], [8.285, 9.569, 0.912]]}}, "run_times": ["melt and quench on the learned potential PET-MAD-S 1.6, 6 runs (98 atoms): 2,999 to 7,248 s each on 4 vCPUs (AMD EPYC, Intel Xeon).", "r²SCAN+rVV10 relaxation in VASP, 6 runs (98 atoms): 194 to 592 s each on 16 vCPUs (AMD EPYC, Intel Xeon).", "r²SCAN response to a field in VASP, 4 runs (98 atoms): 731 to 890 s each on 16 vCPUs (Intel Xeon).", "r²SCAN response to a field in VASP (again, by damped steps, as the Born charges had missed their sum rule), 2 runs (98 atoms): 1,344 to 1,503 s each on 16 vCPUs (AMD EPYC, Intel Xeon).", "r²SCAN+rVV10 force constants in VASP, 4 runs (98 atoms): 401 to 591 s each on 16 vCPUs (AMD EPYC, Intel Xeon).", "r²SCAN+rVV10 elastic constants in VASP, 6 runs (98 atoms): 582 to 1,104 s each on 16 vCPUs (AMD EPYC, Intel Xeon).", "HSE06 levels in VASP, 4 runs (98 atoms): 85 to 225 s each on 16 vCPUs (AMD EPYC).", "r²SCAN optical spectrum in VASP, 4 runs (98 atoms): 361 to 467 s each on 16 vCPUs (AMD EPYC, Intel Xeon)."]}